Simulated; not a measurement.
{"formula": "Co3AlSi5", "space_group": "C2/c", "property": "orbital make-up of the electronic states", "method": {"name": "r²SCAN, with Löwdin's projections of the states", "program": "our DFT code", "known_error": "In our tests on 61 crystals, our DFT code and VASP agreed within 0.05 eV on a centre and 1 point on a share nine times in ten, but another choice of orbitals often changes a share by 10 to 60% of itself, and typically moves a centre by 0.1 eV, or by 0.3 for an early metal's d and 0.7 for a metal's p."}, "notes": ["Our DFT code projects the states on free atoms' orbitals, made orthogonal by Löwdin's method, and our own script averages over energy, so counts and shares are approximate.", "A shell's centre is the mean energy of the middle 80% of its filled states, over all its element's atoms, and its marks are the means around their 10% and 90% points. Its count includes its share of the bonds, so a formally empty shell has one too.", "Energies are from the Fermi level, and states are counted down to −12 eV, or −17 for Al 3p and Si 3p. A shell may have gaps between its marks, so its centre is a mean and needn't be a level. Weight in a distant band can pull a mark far out, and the centre too.", "Densities of states are of both spins, and are converged to about 5%, except beside narrow peaks and in dips. Those at the Fermi level are averaged over about 0.1 eV, so beside a steep edge they take in its tail.", "The rest of the states lies in shells that aren't named, such as most elements' outer s, or in no orbital, as between the atoms. Most metals' empty p shells aren't projected on, so their neighbours' counts and shares take in part of that weight.", "The remaining notes are on the crystal's structure and ground state.", "r²SCAN puts the magnetic metals Cr, Fe and Co too low in energy beside many of their compounds, so one that has been made can seem unstable, most of all where that element is among its competing phases."], "structure": {"cell": {"a": 12.018, "b": 5.358, "c": 7.588, "beta": 108.71}, "sites": [["Co", "4a", 0, 0, 0], ["Co", "8f", 0.1711, 0.4925, 0.3363], ["Al", "4e", 0, 0.7439, 0.25], ["Si", "4e", 0, 0.2491, 0.25], ["Si", "8f", 0.1653, 0.2537, 0.584], ["Si", "8f", 0.1669, 0.2502, 0.0833]], "relaxed_in": "r²SCAN", "starting_structure": "a calculated one from the Alexandria database"}, "values": {"filled_shells": {"Co 3d": {"electrons_per_atom": 8.1, "centre_eV": -2.06, "lower_mark_eV": -4.4, "upper_mark_eV": -0.7}, "Al 3p": {"electrons_per_atom": 2.1, "centre_eV": -4.68, "lower_mark_eV": -10.5, "upper_mark_eV": -0.9}, "Si 3p": {"electrons_per_atom": 2.8, "centre_eV": -4.32, "lower_mark_eV": -8.9, "upper_mark_eV": -0.8}}, "states_at_the_fermi_level_per_eV_per_atom": 0.43, "mean_states_per_eV_per_atom_in_ranges_from_the_fermi_level": {"−1.5 to 0 eV": 0.82, "−0.3 to 0 eV": 0.52, "0 to 0.3 eV": 0.36, "0 to 1.5 eV": 0.23}, "shares_at_the_fermi_level_percent": {"Co 3d": 45, "Si 3p": 36, "Al 3p": 8, "the rest": 12}, "states_at_the_fermi_level_per_eV_per_atom_of_its_element": {"Co 3d": 0.58, "Al 3p": 0.3, "Si 3p": 0.28}}, "ground_state": {"method": "r²SCAN", "program": "our DFT code", "energy_above_hull_meV_per_atom": 32, "magnetic_order": "none"}, "notes_on_the_results": {"notes": ["Within 1.5 eV of the Fermi level the density of states, per eV and atom and averaged over about 0.1 eV, is highest (1.79) at the lower end of that range. Within 1.5 eV of the Fermi level it is lowest (0.11) at the upper end of that range."]}, "run_times": {"this_property": ["Our DFT code, r²SCAN single point with density of states (18 atoms, 320 k-points, 1,764-point k-mesh for the density of states): 55 s on 16 vCPUs (AMD EPYC)."]}}